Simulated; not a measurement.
{"formula": "Nd2Zr2O7", "space_group": "Fd-3m", "property": "relaxed structure and ground state", "method": {"name": "RPBE", "program": "our DFT code", "in_general": "The crystal is relaxed with density functional theory in our DFT code, a plane-wave PAW code, using RPBE, a GGA functional, with spin. DFT starts from a learned potential's guess (PET-MAD or PET-OMat) where that lies near the starting structure, and from the starting structure too where the guess goes far. A few collinear magnetic orders are tried wherever a moment survives, and the relaxation keeps the starting symmetry unless such an order lowers it. All this is at 0 K, for perfectly ordered crystals, without zero-point energy, spin–orbit coupling, a Hubbard U or long-range dispersion forces.", "caveats": ["Holding 4f in the core can leave false steps in formation energy against La and Lu, which keep it in the valence. We haven't measured them in RPBE. A frozen 4f shell overstates the lanthanides' contraction. In our r²SCAN tests against measured cells, insulators' volumes were typically 2% too large with Pr or Nd and 1 to 2% too small with Dy to Tm, against 0.5% too large with Y, La or Lu.", "Our PAW files hold the 4f electrons of Nd in the core, as those of a trivalent ion, so its 4f moments and levels are left out unless a method treats that shell by name."]}, "notes": ["Nd is calculated as trivalent, with its 4f electrons held in the core, so their moment and levels are left out. Its PAW file is pslibrary's, regenerated by Quantum ESPRESSO 7.5's atomic code with an added f projector that was set by agreement with VASP.", "Holding 4f in the core can leave false steps in formation energy against La and Lu, which keep it in the valence. We haven't measured them in RPBE. A frozen 4f shell overstates the lanthanides' contraction. In our r²SCAN tests against measured cells, insulators' volumes were typically 2% too large with Pr or Nd and 1 to 2% too small with Dy to Tm, against 0.5% too large with Y, La or Lu."], "structure": {"origin_choice": 2, "cell": {"a": 10.847}, "sites": [["Nd", "16c", 0, 0, 0], ["Zr", "16d", 0.5, 0.5, 0.5], ["O", "8a", 0.125, 0.125, 0.125], ["O", "48f", 0.4166, 0.125, 0.125]], "relaxed_in": "RPBE", "starting_structure": "a measured one from the Crystallography Open Database", "before_relaxation": {"space_group": "Fd-3m", "origin_choice": 2, "cell": {"a": 10.684}, "sites": [["Nd", "16c", 0, 0, 0], ["Zr", "16d", 0.5, 0.5, 0.5], ["O", "8a", 0.125, 0.125, 0.125], ["O", "48f", 0.4154, 0.125, 0.125]]}}, "values": {"volume_Å3_per_atom": 14.5, "density_g_per_cm3": 6.07, "formation_energy_eV_per_atom": -3.252, "band_gap_eV": 3.66, "least_direct_gap_eV": 3.69, "magnetic_order_without_4f_moments": "none"}, "measured": ["Measured at an unlisted temperature: a = 10.684 Å (Physica Status Solidi, Sectio B: Basic Research 101, 765, 1980; COD 1530978). The relaxed volume is 4.7% larger. In the measured cell, the relaxed fractional coordinates put every atom within 0.02 Å of its measured place."], "notes_on_the_results": {"notes": ["Relaxed Nd₂Zr₂O₇: space group Fd-3m, 22 atoms in the primitive cell, 14.50 Å³ per atom, 6.07 g/cm³", "Neighbours: Nd has 8 O (2 at 2.35 and 6 at 2.64 Å, the nearest two 180° apart). Zr has 6 O at 2.12 Å [ZrO₆ octahedron, angles 82 to 98°]. O1 has 4 Nd at 2.35 Å. O2 has 2 Zr at 2.12 Å (130° apart) and 2 Nd at 2.64 Å. The shortest Nd–Nd distance is 3.83 Å, Nd–Zr 3.83 Å and Zr–Zr 3.83 Å.", "Formation energy: −3.252 eV per atom, from double hcp Nd (space group P6_3/mmc), hcp Zr (space group P6_3/mmc) and O₂ molecules.", "Magnetism: no moments survive from a start with parallel spins. Nd's 4f moment is left out, since its 4f electrons are held in the core.", "Band gap (RPBE): 3.66 eV, indirect, from X to Γ. The least direct gap is 3.69 eV, at Γ."]}, "run_times": {"this_calculation": ["The learned potential PET-OMat, first guess at the structure, which DFT may not use (22 atoms): 9 s on 4 vCPUs (AMD EPYC).", "Our DFT code, RPBE single point, 2 runs (22 atoms): 9 s (3×3×3 k-mesh, spin-polarised) and 9 s (5×5×5 k-mesh) on 4 vCPUs (AMD EPYC).", "Our DFT code, RPBE relaxation (22 atoms, 3×3×3 k-mesh, 5 steps): 32 s on 4 vCPUs (AMD EPYC).", "Our DFT code, RPBE single point with band energies, 2 runs (22 atoms, 3×3×3 k-mesh): 6 s (bands at 5 k-points) and 11 s (bands at 21 k-points) on 4 vCPUs (AMD EPYC).", "Together these used 5.1 vCPU-minutes."]}}